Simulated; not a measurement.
{"formula": "Bi2Ga4O9", "space_group": "Pbam", "property": "Seebeck coefficient against doping and temperature", "of": {"carriers": "holes"}, "method": {"name": "Boltzmann equation at a constant relaxation time, on HSE06's bands with spin–orbit coupling, as our own script fitted them to its levels and r²SCAN's", "program": "The DFT code and BoltzTraP2 26.3.1", "known_error": "In our only tests with gaps over 1 eV in r²SCAN, on three oxides and TiCoSb, whose gaps reach 2.2 eV, it fell short of all 14 measured coefficients, typically by a third."}, "notes": ["BoltzTraP2 interpolated the bands from 259 k-points that symmetry leaves distinct, and misses further points near the edges by about 2 meV.", "Each mass is that of one parabolic band with as many holes and the same conductivity or Seebeck coefficient.", "The values without an axis are for grains of all orientations side by side.", "While one sign of carrier conducts, the coefficient depends on how the relaxation time changes with energy, and not on its length. The second set of values has scattering in proportion to the density of states, which in doped crystals missed measurements by more, nearly always falling short, and sometimes had the wrong sign.", "Doping only moves the Fermi level in the static crystal's bands, which is crude at 10²¹ per cm³. Phonon drag and polarons are left out, and whether the crystal can be so doped or so heated isn't calculated.", "The remaining notes are on the crystal's structure and ground state.", "With spin–orbit coupling a gap in r²SCAN is usually too narrow, so it needn't be nearer the real one than the gap without."], "caution": "Some of these results are doubtful; see the notes after them.", "values": {"net_doping_per_cm3": [1e+18, 1e+19, 1e+20, 1e+21], "seebeck_coefficient_microvolt_per_K": {"300 K": [773, 575, 380, 198], "600 K": [829, 631, 432, 232], "900 K": [841, 642, 444, 241]}, "seebeck_coefficient_with_scattering_by_density_of_states_microvolt_per_K": {"300 K": [697, 500, 310, 178], "600 K": [831, 632, 435, 245], "900 K": [849, 651, 452, 252]}, "seebeck_coefficient_by_axis_microvolt_per_K": {"a": {"300 K": [785, 587, 390, 200], "600 K": [829, 630, 432, 230], "900 K": [838, 640, 441, 238]}, "b": {"300 K": [767, 569, 374, 200], "600 K": [832, 634, 436, 236], "900 K": [843, 645, 446, 244]}, "c": {"300 K": [723, 525, 330, 155], "600 K": [808, 610, 412, 218], "900 K": [848, 650, 452, 255]}}, "conductivity_over_relaxation_time_1e18_per_ohm_m_s": {"300 K": [0.0086, 0.086, 0.86, 8.2], "600 K": [0.0081, 0.081, 0.81, 8.0], "900 K": [0.0075, 0.075, 0.75, 7.4]}, "conductivity_over_relaxation_time_by_axis_1e18_per_ohm_m_s": {"a": {"300 K": [0.013, 0.13, 1.3, 13], "600 K": [0.013, 0.13, 1.3, 12], "900 K": [0.011, 0.11, 1.1, 11]}, "b": {"300 K": [0.011, 0.11, 1.1, 10], "600 K": [0.011, 0.11, 1.1, 11], "900 K": [0.01, 0.1, 1.0, 9.9]}, "c": {"300 K": [0.0017, 0.017, 0.16, 1.3], "600 K": [0.0012, 0.012, 0.11, 1.1], "900 K": [0.001, 0.01, 0.1, 0.99]}}, "fermi_level_below_the_valence_band_top_eV": {"300 K": [-0.16, -0.1, -0.04, 0.03], "600 K": [-0.38, -0.26, -0.14, -0.01], "900 K": [-0.61, -0.43, -0.25, -0.06]}, "conductivity_mass_in_electron_masses": {"300 K": [3.3, 3.3, 3.3, 3.5], "600 K": [3.5, 3.5, 3.5, 3.5], "900 K": [3.8, 3.8, 3.8, 3.8]}, "seebeck_mass_in_electron_masses": {"300 K": [8.7, 8.7, 8.9, 9.4], "600 K": [6.7, 6.7, 6.7, 6.3], "900 K": [4.9, 4.9, 4.9, 4.5]}, "highest_power_factor_over_relaxation_time_1e10_W_per_m_K2_s": {"300 K": 32, "600 K": 43, "900 K": 43}, "doping_at_that_power_factor_per_cm3": {"300 K": 1e+21, "600 K": 1e+21, "900 K": 1e+21}, "seebeck_coefficient_at_that_power_factor_microvolt_per_K": {"300 K": 198, "600 K": 232, "900 K": 241}, "gap_of_these_bands_eV": 4.08}, "structure": {"cell": {"a": 7.965, "b": 8.311, "c": 5.906}, "sites": [["Bi", "4g", 0.1748, 0.3297, 0], ["Ga", "4e", 0, 0, 0.2582], ["Ga", "4h", 0.1492, 0.6632, 0.5], ["O", "2d", 0, 0.5, 0.5], ["O", "4g", 0.1473, 0.0685, 0], ["O", "4h", 0.1321, 0.0927, 0.5], ["O", "8i", 0.1301, 0.7929, 0.2433]], "relaxed_in": "r²SCAN", "starting_structure": "a calculated one from the Materials Project"}, "ground_state": {"method": "r²SCAN", "program": "dft", "energy_above_hull_meV_per_atom": 0, "magnetic_order": "none"}, "notes_on_the_results": {"notes": ["The bands are r²SCAN's, corrected by a fit to HSE06's own levels at 48 k-points. Near the edges the fit misses a point that is left out of it by about 16 meV, on average.", "The bands have a gap of 4.08 eV, against a gap of 3.28 eV in r²SCAN with spin–orbit coupling.", "Within 0.3 eV of their top, the valence bands have maxima at a point near k = (0, 0.21, 0) (2 valleys), at the zone-boundary point k = (0, 0.5, 0.5) (one valley, 0.05 eV lower) and at the zone-boundary point k = (0.5, 0, 0) (one valley, 0.08 eV lower). Here k is in the reciprocal axes of the conventional cell. Near the valence band's top the fit misses one of HSE06's own levels by 82 meV, so a valley there may be only the fit's, and the holes' masses and coefficients may be well off. Valleys with a barrier of under 15 meV between them count as one.", "The highest power factor is sought among the dopings of 10¹⁷ to 10²¹ per cm³ that give the coefficient the carriers' own sign, and leave the Fermi level within 0.5 eV of the gap. At 300, 600 and 900 K it is still rising at one of those limits.", "The remaining notes are on the crystal's structure and ground state.", "The crystal's relaxation began in space group Pnma with 60 atoms in the primitive cell, and ended within 0.03 Å of the higher symmetry of space group Pbam.", "The ground state's band edges weren't searched for again with spin–orbit coupling, so its gap with that may be too wide.", "Without spin–orbit coupling, a wide gap in r²SCAN of an oxide of Bi is typically within about 10% of the measured edge of absorption."]}, "run_times": {"this_property": ["r²SCAN+SOC single point with band energies, 9 runs (30 atoms, 24 k-points): from 17 s (bands at 6 k-points) to 65 s (bands at 25 k-points) on 16 vCPUs, summing to 6.3 min.", "Gaussian-process model of a hybrid's correction to the bands, 4 runs: 1 to 2 s each on 4 vCPUs (AMD EPYC), summing to 7 s.", "HSE06+SOC single point with band energies, 7 runs (30 atoms, 12 k-points, bands at 6 k-points, light settings): 80 s to 3.6 min each on 32 vCPUs, summing to 19 min.", "BoltzTraP2, band interpolation and Boltzmann transport (30 atoms, 21 bands, 259 irreducible k-points): 5 s on 4 vCPUs (AMD EPYC).", "BoltzTraP2, band interpolation and search for valleys (30 atoms, 21 bands, 259 irreducible k-points): 2 s on 4 vCPUs (AMD EPYC).", "Together these used 12 vCPU-hours."]}}